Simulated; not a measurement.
{"formula": "Hf2Zr2Ni2In5", "space_group": "P2/m", "property": "orbital make-up of the electronic states", "method": {"name": "r²SCAN, with Löwdin's projections of the states", "program": "our DFT code", "known_error": "In our tests on 61 crystals, our DFT code and VASP agreed within 0.05 eV on a centre and 1 point on a share nine times in ten, but another choice of orbitals often changes a share by 10 to 60% of itself, and typically moves a centre by 0.1 eV, or by 0.3 for an early metal's d and 0.7 for a metal's p."}, "notes": ["Our DFT code projects the states on free atoms' orbitals, made orthogonal by Löwdin's method, and our own script averages over energy, so counts and shares are approximate.", "A shell's centre is the mean energy of the middle 80% of its filled states, over all its element's atoms, and its marks are the means around their 10% and 90% points. Its count includes its share of the bonds, so a formally empty shell has one too.", "Energies are from the Fermi level, and states are counted down to −12 eV, or −17 for Hf 5d, Zr 4d, In 5s and In 5p. A shell may have gaps between its marks, so its centre is a mean and needn't be a level. Weight in a distant band can pull a mark far out, and the centre too.", "Densities of states are of both spins, and are converged to about 5%, except beside narrow peaks and in dips. Those at the Fermi level are averaged over about 0.1 eV, so beside a steep edge they take in its tail.", "The rest of the states lies in shells that aren't named, such as most elements' outer s, or in no orbital, as between the atoms. Most metals' empty p shells aren't projected on, so their neighbours' counts and shares take in part of that weight.", "These states are calculated without spin–orbit coupling, which would split Hf 5d and In 5p."], "structure": {"cell": {"a": 7.451, "b": 3.306, "c": 9.002, "beta": 93.89}, "sites": [["Hf", "2m", 0.2985, 0, 0.5607], ["Zr", "2m", 0.3131, 0, 0.1534], ["Ni", "2n", 0.4269, 0.5, 0.3718], ["In", "1b", 0, 0.5, 0], ["In", "2n", 0.0399, 0.5, 0.3345], ["In", "2n", 0.3439, 0.5, 0.8566]], "relaxed_in": "r²SCAN", "starting_structure": "a calculated one, made by putting other elements into a structure from the Materials Project or the Crystallography Open Database and relaxing it with the learned potential PET-OMat"}, "values": {"filled_shells": {"Hf 5d": {"electrons_per_atom": 3.1, "centre_eV": -2.58, "lower_mark_eV": -5.3, "upper_mark_eV": -0.5}, "Zr 4d": {"electrons_per_atom": 3.2, "centre_eV": -2.07, "lower_mark_eV": -5.2, "upper_mark_eV": -0.4}, "Ni 3d": {"electrons_per_atom": 8.8, "centre_eV": -2.66, "lower_mark_eV": -3.7, "upper_mark_eV": -1.5}, "In 5s": {"electrons_per_atom": 1.1, "centre_eV": -6.08, "lower_mark_eV": -8.6, "upper_mark_eV": -2.5}, "In 5p": {"electrons_per_atom": 2.2, "centre_eV": -3.05, "lower_mark_eV": -7.0, "upper_mark_eV": -0.8}}, "states_at_the_fermi_level_per_eV_per_atom": 0.46, "mean_states_per_eV_per_atom_in_ranges_from_the_fermi_level": {"−1.5 to 0 eV": 0.6, "−0.3 to 0 eV": 0.44, "0 to 0.3 eV": 0.56, "0 to 1.5 eV": 0.59}, "shares_at_the_fermi_level_percent": {"Zr 4d": 34, "Hf 5d": 25, "Ni 3d": 18, "In 5p": 16, "In 5s": 2, "the rest": 5}, "states_at_the_fermi_level_per_eV_per_atom_of_its_element": {"Hf 5d": 0.63, "Zr 4d": 0.88, "Ni 3d": 0.46, "In 5s": 0.017, "In 5p": 0.16}}, "ground_state": {"method": "r²SCAN", "program": "our DFT code", "energy_above_hull_meV_per_atom": 33, "magnetic_order": "none"}, "notes_on_the_results": {"notes": ["Within 1.5 eV of the Fermi level the density of states, per eV and atom and averaged over about 0.1 eV, is highest (1.01) at +1.45 eV. Within 1.5 eV of the Fermi level it is lowest (0.38) at +0.85 eV."]}, "run_times": {"this_property": ["Our DFT code, r²SCAN single point with density of states (11 atoms, 220 k-points, 1,440-point k-mesh for the density of states): 83 s on 16 vCPUs (AMD EPYC)."]}}